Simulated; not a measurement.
{"formula": "BaBi2", "space_group": "Cmcm", "property": "relaxed structure and formation energy", "method": {"name": "r²SCAN+rVV10", "program": "our DFT code"}, "notes": ["A learned potential took the relaxation's first steps, and DFT finished it. No distortion of lower symmetry was looked for, except any that an order of spins or orbitals brings, so the crystal may be unstable against one.", "The hull is built from a list of measured and predicted phases of these elements, in the same method. Most of those were relaxed by a learned potential and then loosely by DFT, which in a few left the potential's cell as it was.", "Without spin–orbit coupling, which lowers free atoms of Tl, Pb, Bi and Po, the cohesive energy is too high.", "The states at the Fermi level are averaged over about 0.1 eV.", "A label such as Bi1 counts that element's sites, in the structure's order.", "The formation energy is relative to bcc Ba and rhombohedral Bi."], "values": {"formation_energy_eV_per_atom": -0.786, "energy_above_hull_meV_per_atom": 31, "cohesive_energy_eV_per_atom": 3.23, "band_gap_eV": 0.0, "states_at_fermi_level_per_eV_per_atom": 0.24, "unenhanced_sommerfeld_coefficient_mJ_per_K2_per_mol_of_atoms": 0.58, "density_g_per_cm3": 8.37, "volume_Å3_per_atom": 36.72, "magnetic_order": "none", "formation_energy_with_spin_orbit_eV_per_atom": -0.806, "band_gap_with_spin_orbit_eV": 0.0, "states_at_fermi_level_with_spin_orbit_per_eV_per_atom": 0.31, "dimensions_of_bonding": 3, "is_polar": false, "nearest_neighbours_Å": {"Bi–Bi": 3.1, "Ba–Bi": 3.56}, "neighbours": {"Ba": "10 Bi at 3.56 to 3.93 Å", "Bi1": "2 Bi at 3.10 Å (96° apart) and 6 Ba (4 at 3.56 and 2 at 3.93 Å)", "Bi2": "4 Bi at 3.44 Å and 4 Ba (2 at 3.63 and 2 at 3.68 Å)"}, "lowest_mixture_of_other_formulas": [{"formula": "Ba3Bi5", "space_group": "Fdd2", "share_of_atoms": 0.889, "formation_energy_eV_per_atom": -0.898, "structure_is_from": "Alexandria"}, {"formula": "Bi", "share_of_atoms": 0.111}], "energy_above_that_mixture_meV_per_atom": 13}, "structure": {"cell": {"a": 5.077, "b": 18.795, "c": 4.617}, "sites": [["Ba", "4c", 0, 0.1047, 0.25], ["Bi", "4c", 0, 0.4451, 0.25], ["Bi", "4c", 0, 0.7426, 0.25]], "relaxed_in": "r²SCAN+rVV10", "before_relaxation": {"source": "a guess, made by putting other elements into another crystal's structure, and relaxing or resizing it with learned potentials", "space_group": "Cmcm", "cell": {"a": 5.07, "b": 19.045, "c": 4.651}, "sites": [["Ba", "4c", 0, 0.1047, 0.25], ["Bi", "4c", 0, 0.4466, 0.25], ["Bi", "4c", 0, 0.7439, 0.25]]}}, "notes_on_the_results": {"notes": ["The values with spin–orbit coupling rest on a further run, with no atom moved. All the others leave it out. In our tests on six compounds, our DFT code and VASP differed by 0.01 eV per atom on average in the coupling's effect on the formation energy. The coupling's change in the states at the Fermi level is only rough, above all near a band's edge, since its tetrahedra aren't corrected for the bands' curvature.", "The crystal lies 31 meV per atom above another structure of this formula, one built by analogy with a form of BaSb₂, in space group P2_1/m. That structure has a formation energy of −0.817 eV per atom and 37.4 Å³ per atom, and is listed with 18 atoms in its primitive cell. On its own mesh of k-points, that structure's gap is zero in r²SCAN+rVV10.", "The relaxed crystal is itself among the listed phases, one built by analogy with a form of CaBi₂.", "No moments survive from a start with parallel spins.", "Its electrons could fill whole bands, but these overlap the next by at least 0.93 eV."], "on_the_method": {"known_error": "On compounds with a large volume per atom in our tests, it missed measured formation enthalpies by 0.06 eV per atom and volumes by 1.7% on average. Its competing phases and elements may have used any of our builds. Put on one zero, their energies agreed within 0.13 meV per atom in nine of ten, but about one magnetic run in fifty ended in another state."}}, "run_times": {"relaxation_and_ground_state": ["The learned potential PET-MAD, first guess at the structure, which DFT may not use (6 atoms): 6 s on 4 vCPUs (AMD EPYC).", "Our DFT code, r²SCAN+rVV10 single point, 3 runs (6 atoms): from 11 s (168 k-points, light settings) to 16 s (168 k-points, spin-polarised, light settings) on 4 vCPUs (Intel Xeon), summing to 39 s.", "Our DFT code, r²SCAN+rVV10 relaxation, 2 runs (6 atoms): 12 s (160 k-points, 8 steps) and 28 s (432 k-points, 7 steps) on 16 vCPUs (Intel Xeon).", "Our DFT code, r²SCAN+rVV10 single point with band energies (6 atoms, 224 k-points, bands at 188 k-points): 13 s on 16 vCPUs (Intel Xeon).", "Our DFT code, r²SCAN+rVV10 single point with density of states (6 atoms, 100 k-points, 800-point k-mesh for the density of states): 19 s on 16 vCPUs (Intel Xeon).", "Our DFT code, r²SCAN+rVV10+SOC single point with density of states (6 atoms, 100 k-points, 800-point k-mesh for the density of states): 37 s on 16 vCPUs (Intel Xeon).", "Together these used 32 vCPU-minutes."]}}